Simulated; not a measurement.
{"formula": "Ag2Cr2O7", "space_group": "C2/m", "property": "band gap", "method": {"name": "HSE06, without phonons or spin–orbit coupling, but for the values that name the coupling", "program": "dft", "known_error": "In our tests on eight compounds of Cr, Fe, Co or Ni without moments, HSE06's gap was always wider than the measured one, by 0.5 to 2.3 eV, about as much as it lay above plain r²SCAN's."}, "notes": ["HSE06's band edges were sought on its k-mesh, at points where the ground state's bands lie at or near their edges, and where its own levels pointed to a narrower gap. So a place that symmetry doesn't fix is usually taken from those bands, and is only rough.", "Coordinates of k are in the reciprocal axes of the conventional cell."], "structure": {"cell": {"a": 7.335, "b": 9.064, "c": 4.885, "beta": 103.07}, "sites": [["Ag", "4g", 0, 0.3042, 0], ["Cr", "4i", 0.2157, 0, 0.4097], ["O", "2c", 0, 0, 0.5], ["O", "4i", 0.3776, 0, 0.6987], ["O", "8j", 0.23, 0.147, 0.2245]], "relaxed_in": "r²SCAN", "starting_structure": "a calculated one from the Alexandria database"}, "values": {"band_gap_eV": 1.99, "gap_type": "indirect", "valence_top_at": "zone-boundary point k = (0, 0, 0.5)", "conduction_bottom_at": "near k = (0.5, 0, −0.21)", "least_direct_gap_eV": 2.14, "least_direct_gap_at": "near k = (0.51, 0.36, −0.23)", "band_gap_with_spin_orbit_eV": 1.98}, "ground_state": {"method": "r²SCAN", "program": "dft", "energy_above_hull_meV_per_atom": 0, "band_gap_eV": 1.12, "magnetic_order": "none"}, "notes_on_the_results": {"notes": ["The gap with spin–orbit coupling is HSE06's, less the 0.01 eV that the coupling takes from the gap in r²SCAN on this structure."]}, "run_times": {"this_property": ["HSE06 single point with band energies (11 atoms, 96 k-points, bands at 4 k-points): 27 s on 16 vCPUs (AMD EPYC).", "r²SCAN+SOC single point with band energies (11 atoms, 60 k-points, with a search for the band edges over many further k-points): 10 s on 16 vCPUs (AMD EPYC).", "Together these used 9.9 vCPU-minutes.", "Of these, the runs added for a study of the band edges with spin–orbit coupling (methods run: r²SCAN+SOC) used 2.7 vCPU-minutes.", "A calculation may also rest on runs that weren't added for it."]}}